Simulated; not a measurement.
{"formula": "ZrCoIrZn", "space_group": "F-43m", "property": "magnetic ordering temperature, exchange couplings and magnons", "method": {"name": "r²SCAN linear response, with a classical Monte Carlo", "program": "The DFT code and UppASD 6.0.2"}, "notes": ["The spins are turned slightly, with all the electrons free to relax, and the energy is mapped on E = −Σ J e·e over pairs of unit vectors, so a positive J favours parallel spins.", "The model leaves out anisotropy, which can hold a collinear order against a small gain.", "The Curie–Weiss temperature is much rougher than an ordering temperature, and can have the wrong sign where couplings compete.", "A coupling's neighbours are the number of such pairs that an atom of its first site has, on average.", "The values leave out spin–orbit coupling.", "The remaining notes are on the crystal's structure and ground state.", "r²SCAN puts the magnetic metals Cr, Fe and Co too low in energy beside many of their compounds, so one that has been made can seem unstable, most of all where that element is among its competing phases.", "r²SCAN can give a metal moments that are too large, or that the real one lacks, and can choose the wrong order."], "caution": "Some of these results are doubtful; see the notes after them.", "values": {"neel_temperature_K": null, "mean_field_temperature_K": null, "curie_weiss_temperature_K": -221, "model_keeps_the_order": false, "magnon_bandwidth_meV": null, "mean_spins_by_hirshfeld_partitioning_μB": {"Co": 1.28}, "chief_couplings": [{"pair": "Co–Co", "distance_Å": 4.39, "neighbours": 12, "spins": "67% opposed", "J_meV": -7.0}, {"pair": "Co–Co", "distance_Å": 6.21, "neighbours": 4, "spins": "parallel", "J_meV": 10.0}, {"pair": "Co–Co", "distance_Å": 6.21, "neighbours": 2, "spins": "opposed", "J_meV": -4.4}, {"pair": "Co–Co", "distance_Å": 7.61, "neighbours": 8, "spins": "opposed", "J_meV": 0.6}, {"pair": "Co–Co", "distance_Å": 7.61, "neighbours": 16, "spins": "parallel", "J_meV": 0.2}, {"pair": "Co–Co", "distance_Å": 8.78, "neighbours": 4, "spins": "parallel", "J_meV": -1.2}, {"pair": "Co–Co", "distance_Å": 8.78, "neighbours": 8, "spins": "opposed", "J_meV": -0.2}, {"pair": "Co–Co", "distance_Å": 9.82, "neighbours": 8, "spins": "opposed", "J_meV": -0.32}, {"pair": "Co–Co", "distance_Å": 9.82, "neighbours": 8, "spins": "half opposed", "J_meV": -0.15}, {"pair": "Co–Co", "distance_Å": 9.82, "neighbours": 8, "spins": "half opposed", "J_meV": 0.06}, {"pair": "Co–Co", "distance_Å": 12.42, "neighbours": 2, "spins": "parallel", "J_meV": -1.2}, {"pair": "Co–Co", "distance_Å": 12.42, "neighbours": 4, "spins": "parallel", "J_meV": 0.9}]}, "structure": {"cell": {"a": 6.21}, "sites": [["Zr", "4a", 0, 0, 0], ["Co", "4c", 0.25, 0.25, 0.25], ["Ir", "4d", 0.75, 0.75, 0.75], ["Zn", "4b", 0.5, 0.5, 0.5]], "relaxed_in": "r²SCAN", "starting_structure": "a calculated one from the Open Quantum Materials Database"}, "ground_state": {"method": "r²SCAN", "program": "dft", "energy_above_hull_meV_per_atom": 122, "magnetic_order": "antiferromagnetic"}, "notes_on_the_results": {"notes": ["In this calculation it is a metal. The spins of Co are given the atoms' own moments, by Hirshfeld's partitioning, since the DFT code's figure for the moment that turns with each is much smaller, or of the other sign. The magnons depend on that choice, and are rough.", "All of one atom's couplings add up to: Co +77.1 meV. In such a sum each counts as positive where it favours this order. The model fades them out between 12 and 24 Å, and each sum is of the faded ones, though the chief couplings are given whole. Pairs that the crystal's symmetry relates have different couplings in this order, which no Heisenberg model on a rigid lattice would give. One cause may be that the order strains the cell, so that the pairs' lengths differ from those listed by up to 0.11 Å. The couplings are therefore averaged for all but the magnons, and then add up to: Co +45.8 meV. In the model, parallel spins lie 51 meV per spin above this order, with the structure held.", "Cooled in UppASD, the model ends in a spiral or canted state, 1.8 meV per spin below this order. That gain is 7.3% of the cooled state's energy. In that state the Co–Co pairs at 4.39 Å that are parallel in this order have a mean cosine of −0.96, and the Co–Co pairs at 4.39 Å that are opposed in this order have a mean cosine of −0.02.", "In a classical Monte Carlo (UppASD) the cooled state orders at 88 K, against 191 K in mean field. Since that state isn't the collinear order that was calculated, neither of its temperatures is given as a value. Couplings from small turns may not hold so far from the calculated order, so they suggest only that turning some spins would lower it.", "The response is on a k-mesh of 432 points, with a smearing of 0.1 eV.", "A metal's distant couplings converge slowly. In our test on 142 metals of up to 16 atoms, by the force theorem, a k-mesh 1.5 times as fine, with the couplings faded out by 36 Å, changed the mean-field temperature by a median 1%. It changed those stiffnesses and magnon speeds that we would give as values by a median 3%, and one in ten by over 14%, and it reversed the order's stability against small turns in 9 of the metals.", "The remaining notes are on the crystal's structure and ground state.", "In its magnetic order, a distortion strains the crystal by up to 1.3%, which is averaged out in the structure that is given."]}, "run_times": {"this_property": ["r²SCAN single point (16 atoms, 75 k-points, spin-polarised, light settings): 34 s on 4 vCPUs (Intel Xeon).", "r²SCAN single point with exchange couplings (16 atoms, 432 k-points, spin-polarised): 13 min on 16 vCPUs (Intel Xeon).", "UppASD, classical Heisenberg Monte Carlo temperature scan with the model's ground state and spin waves (4 spins and 1,916 couplings per cell, supercells of some thousands of spins): 15 min on 2 vCPUs (AMD EPYC).", "Together these used 4.1 vCPU-hours."]}}